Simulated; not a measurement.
{"formula": "VO2", "space_group": "P2_1/c", "property": "shifts of the vibrations at Γ with pressure", "method": {"name": "harmonic modes at Γ, from force constants by displacements in r²SCAN+U, in cells with 2% less and more volume, with the shape and atoms relaxed, in the same magnetic order", "program": "The DFT code, with our own scripts for the modes and their slopes", "known_error": "We haven't tested a magnet's slopes against measurement, but in 14 insulators without moments, half of 62 measured slopes, all under 10 cm⁻¹ per GPa, were met within 0.4."}, "notes": ["A Grüneisen parameter is −d ln ν/d ln V, and a slope is that times the frequency over the bulk modulus, both at zero pressure and 0 K.", "In our tests, two codes' Grüneisen parameters differed by up to 0.15 for lines above 170 cm⁻¹, and mostly by up to 0.4 for those from 90 to 150, and none under 90 was compared. For a line near 90 cm⁻¹ that pressure softens fast, they were −5.9 and −4.4.", "Polar modes are taken at their transverse frequencies.", "The cell's angles change too, so the axes' changes needn't add up to the volume's.", "The remaining notes are on the crystal's structure and ground state.", "r²SCAN+U can choose the wrong magnetic order, or give one to a crystal that really has none.", "A U can give moments to a compound with one d electron that really has none, as it does the metal SrVO₃, and VO₂, whose ions really pair."], "caution": "Some of these results are doubtful; see the notes after them.", "structure": {"cell": {"a": 5.362, "b": 4.458, "c": 5.351, "beta": 111.95}, "sites": [["V", "4e", 0.2482, 0.01, 0.2363], ["O", "4e", 0.1021, 0.7019, 0.4053], ["O", "4e", 0.4018, 0.2006, 0.6085]], "relaxed_in": "r²SCAN+U (U = 1 eV on V)", "starting_structure": "a measured one from the Crystallography Open Database"}, "values": {"highest_mode_slope_cm-1_per_GPa": 4.0, "highest_mode_gruneisen_parameter": 1.02, "least_gruneisen_parameter_of_modes_from_50_cm-1": null, "modes": [{"frequency_cm-1": 106, "symmetry": "Bg", "allowed_in": "Raman", "gruneisen_parameter": -12.5, "slope_cm-1_per_GPa": -6.3, "kinetic_energy_and_motion": "V 90%"}, {"frequency_cm-1": 161, "symmetry": "Ag", "allowed_in": "Raman", "gruneisen_parameter": -2.9, "slope_cm-1_per_GPa": -2.2, "kinetic_energy_and_motion": "O 97%"}, {"frequency_cm-1": 207, "symmetry": "Ag", "allowed_in": "Raman", "gruneisen_parameter": -0.35, "slope_cm-1_per_GPa": -0.3, "kinetic_energy_and_motion": "V 89%"}, {"frequency_cm-1": 241, "symmetry": "Ag", "allowed_in": "Raman", "gruneisen_parameter": -1.38, "slope_cm-1_per_GPa": -1.6, "kinetic_energy_and_motion": "O 90%"}, {"frequency_cm-1": 369, "symmetry": "Ag", "allowed_in": "Raman", "gruneisen_parameter": 2.12, "slope_cm-1_per_GPa": 3.8, "kinetic_energy_and_motion": "O 96%"}, {"frequency_cm-1": 422, "symmetry": "Ag", "allowed_in": "Raman", "gruneisen_parameter": 2.57, "slope_cm-1_per_GPa": 5.2, "kinetic_energy_and_motion": "V 67%, O 33%"}, {"frequency_cm-1": 482, "symmetry": "Ag", "allowed_in": "Raman", "gruneisen_parameter": 0.94, "slope_cm-1_per_GPa": 2.2, "kinetic_energy_and_motion": "O 98%; stretches V–O"}, {"frequency_cm-1": 541, "symmetry": "Ag", "allowed_in": "Raman", "gruneisen_parameter": null, "slope_cm-1_per_GPa": null, "kinetic_energy_and_motion": "O 100%; stretches V–O"}, {"frequency_cm-1": 622, "symmetry": "Ag", "allowed_in": "Raman", "gruneisen_parameter": -0.74, "slope_cm-1_per_GPa": -2.2, "kinetic_energy_and_motion": "O 70%, V 30%; stretches V–O"}, {"frequency_cm-1": 820, "symmetry": "Bg", "allowed_in": "Raman", "gruneisen_parameter": 1.02, "slope_cm-1_per_GPa": 4.0, "kinetic_energy_and_motion": "O 98%; stretches V–O"}], "other_modes_as_cm-1_and_gruneisen_parameter": [[103, -18.7], [119, -26.4], [152, -9.0], [164, -4.4], [206, -0.7], [234, -8.31], [241, -0.6], [309, 0.35], [311, -0.06], [374, 3.56], [379, 3.4], [388, 1.02], [433, 1.87], [443, 0.47], [457, 2.05], [474, 1.08], [486, 0.71], [489, 0.68], [503, 0.04], [529, -0.64], [567, 0.91], [674, 0.57], [677, 0.49]], "bulk_modulus_GPa": 208, "percent_change_of_axes_for_1_percent_of_volume": {"a": 0.33, "b": 0.38, "c": 0.31}}, "measured": ["Measured: bulk modulus 194 GPa (monoclinic M1, single crystal, 300 K, single-crystal XRD equation of state)."], "ground_state": {"method": "r²SCAN+U", "program": "dft", "energy_above_hull_meV_per_atom": 0, "magnetic_order": "ferromagnetic", "kind_of_order_is_decided_in_this_method": false}, "notes_on_the_results": {"notes": ["The line at 541 cm⁻¹ moves too unevenly on the two sides to have a single slope. Squeezing and stretching give Grüneisen parameters of 0.68 and 0.39. Any other figure for such a line is the mean of the two sides', and counts as no value.", "The line at 119 cm⁻¹ would turn imaginary within the range of volume, so its slope holds only close to the relaxed crystal.", "A separate calculation of its harmonic spectrum, by frozen waves, found no imaginary mode at its own wavevectors.", "The remaining notes are on the crystal's structure and ground state.", "The magnetic order is undecided, since the lowest states are too close to rank with confidence.", "The gap depends on the order: in r²SCAN+U and on the same k-points, another state, with opposed spins and no net moment, has a gap that is 0.41 eV wider."]}, "run_times": {"this_property": ["r²SCAN+U relaxation in a fixed cell, 7 runs (12 atoms, 350 k-points, spin-polarised): from 43 s (1 step) to 2.2 min (6 steps) on 16 vCPUs, summing to 12 min.", "r²SCAN+U finite-difference Γ-point phonons with their ground state, 3 runs (12 atoms, 350 k-points, spin-polarised): 6.5 to 11 min each on 16 vCPUs (AMD EPYC), summing to 27 min.", "Together these used 11 vCPU-hours."]}}